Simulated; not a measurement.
{"formula": "Sr2Bi2O5", "space_group": "Pnma", "property": "an insulator's quasiparticle gap, as photoemission measures it", "method": {"name": "G₀W₀, starting from the crystal as relaxed in r²SCAN", "program": "dft", "settings": {"start": "HSE06"}, "as_run": ["G₀W₀ from HSE06, by the DFT code, on the structure that r²SCAN relaxed in the DFT code, with the screening's full dependence on frequency and without spin–orbit coupling or phonons."], "by_quantity": ["band gap, least direct gap: G₀W₀ from HSE06"], "in_general": "One step of many-body perturbation theory corrects a starting functional's band edges for screened exchange and correlation. Excitons, phonons and spin–orbit coupling, which usually lower absorption edges, are left out. Started from r²SCAN it averaged 0.1 eV above 24 simple solids' measured gaps, and started from HSE06 0.3, scattering by 0.2. From r²SCAN, shallow filled d levels left gaps too narrow, by 1.4 eV in CuCl and 0.5 in ZnO, probably partly because our basis is incomplete. The DFT code calculates the quasiparticle levels. Our own scripts extrapolate them in plane waves and k-points, interpolate the corrections onto the crystal's denser bands, and for heavy atoms may estimate spin–orbit coupling from its effect in r²SCAN.", "caveats": ["It has also been described in Cmcm. This is the ordered structure in its subgroup Pnma."]}, "notes": ["G₀W₀ from HSE06, by the DFT code, on the structure that r²SCAN relaxed in the DFT code, with the screening's full dependence on frequency and without spin–orbit coupling or phonons."], "caution": "Some of these results are doubtful; see the notes after them.", "values": {"band_gap_by_G₀W₀_from_HSE06_in_eV": 4.24, "least_direct_gap_by_G₀W₀_from_HSE06_in_eV": 4.3, "excess_of_the_least_direct_gap_over_the_band_gap_by_G₀W₀_from_HSE06_in_eV": 0.07}, "structure": {"cell": {"a": 14.389, "b": 6.184, "c": 7.671}, "sites": [["Sr", "4c", 0.0533, 0.25, 0.1233], ["Sr", "4c", 0.0661, 0.25, 0.6267], ["Bi", "4c", 0.3089, 0.25, 0.3691], ["Bi", "4c", 0.3162, 0.25, 0.8837], ["O", "4c", 0.2582, 0.25, 0.6283], ["O", "8d", 0.0863, 0.5102, 0.3674], ["O", "8d", 0.0928, 0.511, 0.8821]], "relaxed_in": "r²SCAN", "starting_structure": "a calculated one from the Materials Project"}, "notes_on_the_results": {"notes": ["Band gap by G₀W₀: 4.24 eV, indirect, from Γ to a point near k = (0, 0.3, 0). The least direct gap is 4.30 eV, at Γ. Here k is in the reciprocal axes of the conventional cell.", "In HSE06, G₀W₀'s two edge states lie 3.21 eV apart. With bare exact exchange in place of HSE06's exchange and correlation they would lie 9.0 eV apart, so screening takes back 4.8 eV. The quasiparticles' weights Z are 0.80 at the top and 0.83 at the bottom.", "Convergence: 8 k-points, with the screening and the empty bands cut off at 100 eV, give an unconverged 3.90 eV. Extrapolating the mesh, from 4 and 8 points, changes that by −0.02 eV. Extrapolating the basis, by runs with harder PAW files and cutoffs of up to 260 eV on a coarser mesh, from r²SCAN, and by a remainder that is fitted to higher cutoffs in small cells, changes it by +0.36 eV. An edge lies between the mesh's points, where the correction is interpolated. The numerical error is about ±0.08 eV, mostly from the basis.", "Spin–orbit coupling narrows r²SCAN's gap by 0.06 eV."], "on_the_method": {"caveats": ["An edge lies between the mesh's points, where the correction is interpolated. The numerical error is about ±0.08 eV, mostly from the basis."], "uncertainty_of_the_calculation": {"band gap": "0.08 eV"}}}, "run_times": {"this_calculation": ["G₀W₀@HSE06 quasiparticle energies with their ground state (36 atoms, 4 k-points, 1,710 bands, 100 eV screening cutoff): 1.9 min on 16 vCPUs (Intel Xeon).", "G₀W₀@HSE06 quasiparticle energies with their ground state (36 atoms, 8 k-points, 1,710 bands, 100 eV screening cutoff): 2.7 min on 60 vCPUs (Intel Xeon).", "G₀W₀@r²SCAN quasiparticle energies with their ground state (36 atoms, 2 k-points, 1,710 bands, 100 eV screening cutoff): 84 s on 4 vCPUs (AMD EPYC).", "G₀W₀@r²SCAN quasiparticle energies with their ground state (36 atoms, 2 k-points, 1,860 bands, 105 eV screening cutoff): 2.0 min on 16 vCPUs (AMD EPYC).", "G₀W₀@r²SCAN quasiparticle energies with their ground state, 2 runs (36 atoms, 2 k-points): 2.2 min (3,477 bands, 165 eV screening cutoff) and 6.2 min (6,691 bands, 260 eV screening cutoff) on 60 vCPUs (AMD EPYC).", "r²SCAN single point with band energies, 2 runs (36 atoms, 18 k-points): 17 s (bands at 1 k-point) and 18 s (bands at 2 k-points) on 4 vCPUs (AMD EPYC).", "r²SCAN+SOC single point with band energies (36 atoms, 18 k-points, with a search for the band edges over many further k-points): 46 s on 16 vCPUs (AMD EPYC).", "Together these used 13 vCPU-hours."]}}